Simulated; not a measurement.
{"series": "Loss of Cl from GeClₙ as a radical, in the gas", "what_changes": "the number of ligands, n", "about": "These values are gathered from the members' own records, and the series may have further members that aren't given here. A pair of members is compared in the methods that have both. The methods disagree on it if two put it in opposite orders, each by more than any stated margin, and it's otherwise too close to tell if one is within that margin. Signs are counted likewise. A percentage is null where the mean size is within the margin. Agreement between methods doesn't show that they're right.", "quantities": [{"quantity": "the reaction's enthalpy at 298 K, in kJ/mol", "methods_and_checks": ["Single points, in Gaussian bases, on PBE0-D3(BJ) structures, with shared vibrational and spin–orbit terms. CCSD(T) is in a triple-zeta basis, with MP2's correction to quadruple zeta. A member may never have been made. The check that follows covers only the members that are marked as within it. On 36 measured main-group bond enthalpies (nearly all to H, halogens or alkyls, and none of them to Ga or In), ωB97M-V is off by a mean of 10 kJ/mol (3.1%), and passes the marks that were set beforehand."], "members": [{"member": "GeCl4", "note": "It's within the check.", "ωB97M-V": 367.5, "PBE0-D3(BJ)": 362.4, "r²SCAN-D4": 359.3, "ωB97M(2)": 374.8, "CCSD(T)": 371.3}, {"member": "GeCl3", "note": "It's within the check.", "ωB97M-V": 186.0, "PBE0-D3(BJ)": 199.4, "r²SCAN-D4": 208.6, "ωB97M(2)": 184.7, "CCSD(T)": 174.3}, {"member": "GeCl2", "note": "It's within the check.", "ωB97M-V": 395.5, "PBE0-D3(BJ)": 396.4, "r²SCAN-D4": 401.0, "ωB97M(2)": 395.9, "CCSD(T)": 387.1}, {"member": "GeCl", "note": "It's within the check.", "ωB97M-V": 390.0, "PBE0-D3(BJ)": 392.7, "r²SCAN-D4": 399.6, "ωB97M(2)": 386.6, "CCSD(T)": 377.5}], "agreement": {"margin": 4.0, "all methods": {"on_each_member's_sign": {"agree": 4, "disagree": 0}, "on_each_pair's_order": {"agree": 5, "disagree": 0, "too_close_to_tell": 1}}, "PBE0-D3(BJ) against ωB97M-V": {"on_each_member's_sign": {"agree": 4, "disagree": 0}, "on_each_pair's_order": {"agree": 5, "disagree": 0, "too_close_to_tell": 1}, "mean_difference": 2.97, "mean_absolute_difference_as_percent_of_the_mean_size": 1.7, "mean_absolute_difference_in_changes_between_members_as_percent_of_their_mean_size": 8.8}, "r²SCAN-D4 against ωB97M-V": {"on_each_member's_sign": {"agree": 4, "disagree": 0}, "on_each_pair's_order": {"agree": 5, "disagree": 0, "too_close_to_tell": 1}, "mean_difference": 7.38, "mean_absolute_difference_as_percent_of_the_mean_size": 3.4, "mean_absolute_difference_in_changes_between_members_as_percent_of_their_mean_size": 14.8}, "ωB97M(2) against ωB97M-V": {"on_each_member's_sign": {"agree": 4, "disagree": 0}, "on_each_pair's_order": {"agree": 6, "disagree": 0}, "mean_difference": 0.75, "mean_absolute_difference_as_percent_of_the_mean_size": 0.9, "mean_absolute_difference_in_changes_between_members_as_percent_of_their_mean_size": 5.2}, "CCSD(T) against ωB97M-V": {"on_each_member's_sign": {"agree": 4, "disagree": 0}, "on_each_pair's_order": {"agree": 6, "disagree": 0}, "mean_difference": -7.2, "mean_absolute_difference_as_percent_of_the_mean_size": 2.7, "mean_absolute_difference_in_changes_between_members_as_percent_of_their_mean_size": 8.0}}}, {"quantity": "the length of the bond that breaks, in Å", "methods_and_checks": ["Relaxed in PBE0-D3(BJ), in the DFT code. On 33 measured gas-phase bond lengths, PBE0-D3(BJ) is off by a mean of 0.009 Å (0.5%), and passes the marks that were set beforehand."], "members": [{"member": "GeCl4", "PBE0-D3(BJ)": 2.113}, {"member": "GeCl3", "PBE0-D3(BJ)": 2.149}, {"member": "GeCl2", "PBE0-D3(BJ)": 2.182}, {"member": "GeCl", "PBE0-D3(BJ)": 2.172}]}]}